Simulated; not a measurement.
{"formula": "Li2CN2", "space_group": "I4/mmm", "property": "point defect", "of": {"defect": "Cd on Li's site"}, "method": {"name": "r²SCAN supercell at one k-point, searched from several starting structures in PBEsol, corrected for its size, and set against HSE06's band edges", "program": "VASP 6.6.1, with our DFT code for the band edges and the permittivity, and pydefect 0.10.1 for the correction"}, "notes": ["Charges from +1 to −1 were calculated, in a supercell of 80 atoms whose images lie 10.3 Å apart. There, at one mean-value k-point, away from Γ, VASP relaxed eleven defect structures with PBEsol, and then, with r²SCAN, the best at each charge that the defect held. A relaxation stops, often at its first step in the second functional, once it is predicted to gain under 4 meV more in the first or 8 meV in the second, and that gain is counted. One that runs out of steps may have up to 50 meV left. The size correction (after Kumagai and Oba) uses a static permittivity of 4.0 to 7.0 by axis.", "N₂ is taken as no richer than at 1000 K and 1 bar, and all else is at 0 K.", "The remaining notes are on the crystal's structure and ground state.", "The gap in r²SCAN is typically 20 to 30% too narrow, by our tests."], "caution": "The crystal's structure or ground state is in some doubt; see the notes after the results.", "structure": {"cell": {"a": 3.656, "c": 8.705}, "sites": [["Li", "4d", 0, 0.5, 0.25], ["C", "2a", 0, 0, 0], ["N", "4e", 0, 0, 0.141]], "relaxed_in": "r²SCAN", "starting_structure": "a measured one from the Crystallography Open Database"}, "values": {"host_band_gap_eV": 4.89, "stable_charges": [1, -1], "transition_levels": [{"charges": "+1/-1", "above_valence_band_eV": 3.08, "below_conduction_band_eV": 1.82}], "formation_energy_with_fermi_level_at_valence_band_top_eV": {"+1": 0.24, "0": 3.54, "-1": 6.39}, "formation_energy_with_fermi_level_in_mid_gap_eV": 2.69, "growth_for_these_energies": {"favours_the_defect": "most", "chemical_potentials_from_elements_at_0_K_eV": {"Cd": 0.0, "Li": -0.88}, "in_equilibrium_with": ["elemental C", "elemental Cd", "N₂ gas at 1000 K and 1 bar"]}, "capture_of_a_carrier": {"charge_before": -1, "captures": "hole", "zero_phonon_line_eV": 2.85, "relaxation_energy_eV": 1.43, "mean_phonon_energy_meV": null, "huang_rhys_factor": null, "classical_barrier_to_nonradiative_capture_eV": null, "emission_peak_if_radiative_eV": 1.42, "emission_width_at_300_K_eV": 0.7}}, "ground_state": {"method": "r²SCAN", "program": "our DFT code", "energy_above_hull_meV_per_atom": 0, "magnetic_order": "none"}, "notes_on_the_results": {"notes": ["Aligned by the mean electrostatic potential, HSE06's valence-band top lies 0.53 eV below r²SCAN's, and its conduction-band bottom 0.29 eV above r²SCAN's, whose gap is 4.07 eV with the supercell's settings. Unless it is said below, a deep level stays put while those edges move, so its depth changes by that edge's shift.", "The level (+1/−1) takes more than one electron at once (negative U), and there the charge 0 lies 0.22 eV higher.", "At a charge of +1, it has 4 N at 2.19 Å, where Li had 4 N at 2.06 Å. At a charge of −1, it has 4 C at 2.69 to 2.91 Å, 7 Li at 2.74 to 3.04 Å and 9 N at 2.85 to 3.16 Å, where Li had 4 N at 2.06 Å, 2 Li at 2.59 Å and 2 C at 2.84 Å (of which 1 N is now 4.66 Å away), and lies 2.6 Å off the site.", "At a charge of −1 the defect can capture a hole from the valence-band top, which frees 2.85 eV. The atoms then rearrange, by 29.3 amu^½ Å in mass-weighted distance, and give 1.43 eV to phonons, so the emission peaks at 1.42 eV. Of that relaxation, 0.33 eV is the correction for the cell's size, mostly for the ions' polarisation beyond it. The motion and its forces are only those within the cell. An atom moves by 1.5 Å or more, so that distance is too long if a like site lies nearer. By the forces that set off that motion, the phonons' mean energy is 40 meV, and so the Huang–Rhys factor is 36. That makes the band 0.57 eV wide at half its height in the cold, and 0.70 eV at 300 K. The two states' parabolas cross 0.35 eV up, which is the classical barrier to capture without light. Any error in HSE06's gap passes into these energies. This capture is at the level (0/−1), 2.85 eV above the valence-band top and 2.04 eV below the conduction-band bottom. That isn't among the levels above, since the state at a charge of 0 misses being stable by 0.22 eV where it comes nearest. In that state, with one unpaired electron and 48% of the atoms' spin on one Cd, it has 4 N at 2.38 Å, 4 Li at 2.71 Å and 2 C at 2.83 Å, where Li had 4 N at 2.06 Å, 4 Li at 2.59 Å and 2 C at 2.84 Å, and lies 0.4 Å off the site. One pair of parabolas doesn't describe so long a move, so the phonons' energy, the Huang–Rhys factor and the barrier can't be trusted. The hole is taken from its band's edge, though by this method it first traps itself in this crystal, by 0.26 eV, which would lower the zero-phonon line by as much. In our tests in GaN, this method's emission peaks were 0.15 to 0.9 eV too low.", "At a charge of −1 it has moved so far that it is really an interstitial beside a vacancy. Only the nearest neighbours are listed, so longer bonds may be left out. HSE06 often makes so wide a gap too narrow, by a few tenths of an eV or, in the widest, by over 2 eV, so levels may lie further from one edge or both than is given, and one just inside the true gap may be missed. The edges' error also passes into the formation energies of charged states, and of those with a shallow or localised carrier.", "The remaining notes are on the crystal's structure and ground state.", "Learned potentials relaxed some other structures of this formula and put them higher, and DFT didn't calculate them, so one may still be lower."], "on_the_method": {"known_error": "Twenty donors' levels were 0.15 eV from measured ones on average, but the seven deeper than 0.1 eV were 0.4 off and the worst 1.4; formation energies were 0.5 eV off for Schottky and Frenkel pairs, nearly all in halides, and a like calculation of neutral oxygen vacancies was 0.8 eV off."}}, "run_times": {"this_property": ["Our DFT code, r²SCAN single point (5 atoms, 147 k-points): 4 s on 4 vCPUs (AMD EPYC).", "Our DFT code, HSE06 single point with band energies (5 atoms, 75 k-points, bands at 1 k-point): 4 s on 16 vCPUs (AMD EPYC).", "Our DFT code, r²SCAN single point with band energies (5 atoms, 432 k-points, bands at 4 k-points): 5 s on 4 vCPUs (AMD EPYC).", "Our DFT code, r²SCAN DFPT Γ-point phonons, permittivity and Born charges with their ground state (5 atoms, 147 k-points, further k-points of its own for the field's response): 12 s on 4 vCPUs (AMD EPYC).", "pydefect, finite-size charge corrections, 11 runs: 2 to 4 s each on 4 vCPUs (AMD EPYC), summing to 32 s.", "Its runs, timed or not, include those on the perfect crystal, and any on an element, but not those behind its hull of competing phases."]}}